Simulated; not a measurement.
{"formula": "C2H6ClN5", "space_group": "P2_12_12_1", "property": "band gap", "method": {"name": "HSE06, without phonons or spin–orbit coupling, but for the values that name the coupling", "program": "dft", "known_error": "In our tests on crystals of molecules or rare-gas atoms, HSE06's gap was 2 to 4.6 eV narrower than our G₀W₀'s and 3.8 narrower than one measured band gap, though 0.3 above one edge of absorption."}, "notes": ["HSE06's band edges were sought on its k-mesh, at points where the ground state's bands lie at or near their edges, and where its own levels pointed to a narrower gap. So a place that symmetry doesn't fix is usually taken from those bands, and is only rough.", "Coordinates of k are in the reciprocal axes of the conventional cell."], "values": {"band_gap_eV": 5.06, "gap_type": "indirect", "valence_top_at": "Γ", "conduction_bottom_at": "near k = (0.44, 0, 0)", "least_direct_gap_eV": 5.14, "least_direct_gap_at": "near k = (0.38, 0, 0)", "band_gap_with_spin_orbit_eV": 5.06}, "structure": {"cell": {"a": 5.527, "b": 7.613, "c": 12.926}, "sites": [["C", "4a", 0.1207, 0.0329, 0.3548], ["C", "4a", 0.1365, 0.2116, 0.3451], ["H", "4a", 0.008, 0.5232, 0.3784], ["H", "4a", 0.2056, 0.3399, 0.989], ["H", "4a", 0.1682, 0.6841, 0.6064], ["H", "4a", 0.2363, 0.9261, 0.3307], ["H", "4a", 0.2302, 0.7031, 0.8109], ["H", "4a", 0.211, 0.0258, 0.6236], ["N", "4a", 0.0641, 0.774, 0.1072], ["N", "4a", 0.0868, 0.5036, 0.0937], ["N", "4a", 0.1248, 0.9464, 0.0899], ["N", "4a", 0.1743, 0.3397, 0.0672], ["N", "4a", 0.2026, 0.6507, 0.0683], ["Cl", "4a", 0.1151, 0.3804, 0.8157]], "relaxed_in": "r²SCAN+rVV10", "starting_structure": "a measured one from the Crystallography Open Database"}, "ground_state": {"method": "r²SCAN+rVV10", "program": "dft", "energy_above_hull_meV_per_atom": 370, "band_gap_eV": 4.01, "magnetic_order": "none"}, "notes_on_the_results": {"notes": ["Spin–orbit coupling doesn't change the gap in r²SCAN on this structure, and so is taken not to change HSE06's.", "The remaining notes are on the crystal's structure and ground state.", "Its volume ends 5% smaller than in the measured structure from which it began. The calculation leaves out thermal and zero-point expansion."]}, "run_times": {"this_property": ["HSE06 single point with band energies (56 atoms, 18 k-points, bands at 10 k-points): 88 s on 16 vCPUs (Intel Xeon).", "r²SCAN single point (56 atoms, 16 k-points): 30 s on 4 vCPUs (Intel Xeon).", "r²SCAN single point (56 atoms, 105 k-points): 33 s on 16 vCPUs (Intel Xeon).", "r²SCAN single point with band energies, 4 runs (56 atoms, 16 k-points): from 8 s (bands at 8 k-points) to 45 s (bands at 28 k-points) on 16 vCPUs, summing to 1.7 min.", "r²SCAN+SOC single point with band energies (56 atoms, 16 k-points, with a search for the band edges over many further k-points): 4.7 min on 16 vCPUs (Intel Xeon).", "Together these used 2.3 vCPU-hours.", "Of these, the runs added for a study of the band edges with spin–orbit coupling (methods run: r²SCAN, r²SCAN+SOC) used 1.9 vCPU-hours.", "A calculation may also rest on runs that weren't added for it."]}}